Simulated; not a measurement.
{"reaction": "TaF5(NMe3) → TaF5 + NMe3", "what": "Loss of NMe3 from pentafluoro(trimethylamine)tantalum as a neutral molecule, in the gas", "ligands": {"NMe3": "trimethylamine"}, "about": "Each species is calculated as one uncharged molecule in vacuum, in its lowest form found, whatever its form in a real solid, liquid or vapour. Molecules are chosen to fill series, and some have never been made.", "series": ["Loss of L from TaF5L as a neutral molecule, in the gas"], "method": {"program": "The DFT code, in Gaussian basis sets, with all electrons and scalar relativity (X2C).", "structures": "Shapes, conformers and spins were searched with the learned potential OrbMol-v2. The lowest few of each spin were then relaxed in PBE0-D3(BJ), which also gave the harmonic vibrations. That used x2c-TZVPPall on C and H, and the energies' basis on other atoms.", "energies": "Single points on those structures, each with a search for lower electronic states, in x2c-TZVPPall (quadruple zeta from K on) with added diffuse functions, and with no counterpoise correction. Open shells are unrestricted, and so is a singlet where that lowers it. Each species has the spin that is lowest in ωB97M-V, which is the main method. ωB97M(2) is a double hybrid.", "CCSD(T)": "On restricted Hartree–Fock orbitals, in x2c-TZVPPall, plus MP2's change on going to x2c-QZVPPall with added diffuse functions. Hf to Hg instead have cc-pwCVTZ-PP and cc-pwCVQZ-PP, with core potentials. The valence is correlated, with any shells just under it, and the rest is frozen. It isn't extrapolated to a complete basis.", "thermal_terms": "An ideal gas at 1 bar, of rigid rotors with PBE0-D3(BJ)'s unscaled harmonic vibrations. The entropy of modes under about 100 cm⁻¹ is damped by Grimme's formula. Only one conformer counts, so entropies and free energies of floppy molecules are rough. All the methods share these terms, and the spin–orbit shift.", "charges_and_bond_orders": "Intrinsic charges and spin populations come from the DFT code's own form of intrinsic atomic orbitals, and bond orders are Wiberg–Mayer indices in similar orbitals.", "spin_orbit_coupling": "Its shift is that of self-consistent two-component PBE0, in a triple-zeta basis with spin–orbit core potentials on heavy atoms. A light degenerate radical has its first-order lowering instead, and a free F, Cl or Br atom has its hydride's shift plus that lowering (an atom's from the DFT code's built-in PBE atom)."}, "check_against_measurements": "This reaction counts as unchecked, as the check had too few cases like it. On 25 measured binding enthalpies of neutral ligands (mostly CO on transition metals, and amines and ethers on group 13), ωB97M-V is off by a mean of 13 kJ/mol (12%), and misses the marks that were set beforehand.", "check_of_the_search": "Of 139 random reactions that were searched again, with 2.5 times the effort and other random starts, 0 of 263 species and 2 of 32 saddles came out over 4 kJ/mol lower. The largest fall in a barrier was 41 kJ/mol (13%). The reaction enthalpies moved by a mean of 0.1 kJ/mol (0.04%). That leaves out 1 whose repeat hadn't ended.", "products_less_reactants": {"enthalpy_at_298_K_kJ_per_mol": {"ωB97M-V": 140.1, "PBE0-D3(BJ)": 125.4, "r²SCAN-D4": 129.9, "ωB97M(2)": 146.2, "CCSD(T)": 147.6}, "agreement": "The 5 values agree on its sign. They span 22 kJ/mol, or 16% of ωB97M-V's.", "its_parts_kJ_per_mol": {"ωB97M-V electronic energy": 150.5, "spin–orbit shift": -0.5, "PBE0-D3(BJ) zero-point energy": -10.7, "heating to 298 K": 0.7}, "PBE0-D3(BJ)_entropy_at_298_K_J_per_mol_K": 161, "ωB97M-V_Gibbs_energy_at_1_bar_kJ_per_mol": {"298 K": 92, "500 K": 59, "700 K": 27}, "D3(BJ)_dispersion's_part_of_PBE0's_value_kJ_per_mol": 19.4}, "the_broken_bond_in_PBE0-D3(BJ)": {"ligand": "NMe3", "distances_Å": {"Ta–N": 2.376}, "bond_order": 0.34, "relaxed_force_constant_N_per_m": 106, "ligand's_intrinsic_charge_e": 0.23, "ligand's_Bader_charge_e": 0.15, "electronic_energy_to_part_the_unrelaxed_fragments_kJ_per_mol": 191, "their_relaxation_afterwards_kJ_per_mol": {"the rest": -47, "the ligand": -7}}, "ceilings_on_the_rate": {"method": "A rough ceiling, as no path was searched: the equilibrium constant, times the rate at which the two products would rejoin if every collision of hard spheres 5 Å across did so, and at most kT/h. A barrier to rejoining, a change of spin or the need to line up makes the real rate lower, perhaps by powers of ten. It's the forward rate alone, in the high-pressure limit, so a small molecule at a reactor's pressure can be far slower, and a surface far faster. The rates aren't checked against measurements, and an error of 10 kJ/mol changes one 8-fold at 300 °C. The methods share their entropies, whose error can be tenfold too, and isn't in the spread.", "200 °C": {"log10_of_the_rate_per_s": {"ωB97M-V": 2.8, "PBE0-D3(BJ)": 4.4, "r²SCAN-D4": 3.9, "ωB97M(2)": 2.1, "CCSD(T)": 1.9}, "spread_across_methods_in_powers_of_ten": 2.5, "in_ωB97M-V": {"set_by": "the products' parting", "ΔH_kJ_per_mol": 138, "log10_of_the_prefactor_of_exp(−ΔH/RT)_per_s": 18.0}}, "300 °C": {"log10_of_the_rate_per_s": {"ωB97M-V": 5.4, "PBE0-D3(BJ)": 6.8, "r²SCAN-D4": 6.3, "ωB97M(2)": 4.9, "CCSD(T)": 4.7}, "spread_across_methods_in_powers_of_ten": 2.0, "in_ωB97M-V": {"set_by": "the products' parting", "ΔH_kJ_per_mol": 136, "log10_of_the_prefactor_of_exp(−ΔH/RT)_per_s": 17.8}}, "400 °C": {"log10_of_the_rate_per_s": {"ωB97M-V": 7.3, "PBE0-D3(BJ)": 8.4, "r²SCAN-D4": 8.1, "ωB97M(2)": 6.8, "CCSD(T)": 6.7}, "spread_across_methods_in_powers_of_ten": 1.7, "in_ωB97M-V": {"set_by": "the products' parting", "ΔH_kJ_per_mol": 134, "log10_of_the_prefactor_of_exp(−ΔH/RT)_per_s": 17.7}}}, "species": [{"species": "TaF5(NMe3)", "name": "pentafluoro(trimethylamine)tantalum", "formula": "C3H9F5NTa", "spin": "singlet", "starts_relaxed": {"by the learned potential": 40, "by DFT, until clearly higher": 1}, "in_PBE0-D3(BJ)": {"bonds_to_the_centre": [{"ligand": "F", "count": 4, "distances_Å": {"Ta–F": 1.884}, "bond_order": 0.76, "relaxed_force_constant_N_per_m": 409, "ligand's_intrinsic_charge_e": -0.5}, {"ligand": "F", "count": 1, "distances_Å": {"Ta–F": 1.852}, "bond_order": 0.85, "relaxed_force_constant_N_per_m": 476, "ligand's_intrinsic_charge_e": -0.44}, {"ligand": "NMe3", "count": 1, "distances_Å": {"Ta–N": 2.376}, "bond_order": 0.34, "relaxed_force_constant_N_per_m": 106, "ligand's_intrinsic_charge_e": 0.23}], "angles_degrees": {"F–Ta–F": [88, 89, 91, 97, 98, 165], "F–Ta–N": [81, 85, 176]}, "centre's_charge_e": {"intrinsic": 2.19, "Bader": 3.25}, "dipole_moment_D": 5.3, "highest_filled_level_eV": -9.22, "orbital_gap_eV": 7.66, "zero_point_energy_kJ_per_mol": 356.1, "entropy_at_298_K_J_per_mol_K": 476, "strongest_harmonic_infrared_bands_[cm⁻¹,km/mol]": [[201, 60], [635, 450], [675, 155], [708, 64], [3044, 101]], "atoms_Å": "Ta 0.000 0.000 0.000; F -0.825 1.519 -0.750; F 0.916 1.127 1.196; F 1.340 -0.163 -1.267; F -1.244 -1.132 -0.849; F 0.502 -1.443 1.097; C -1.952 -0.948 2.367; N -1.814 0.244 1.515; C -3.074 0.425 0.770; C -1.618 1.424 2.374; H -2.817 -0.830 3.028; H -1.054 -1.082 2.965; H -2.092 -1.829 1.743; H -3.003 1.309 0.140; H -3.257 -0.444 0.143; H -3.900 0.547 1.477; H -2.487 1.550 3.029; H -1.503 2.311 1.754; H -0.723 1.299 2.977"}}, {"species": "TaF5", "name": "tantalum pentafluoride", "formula": "F5Ta", "spin": "singlet", "starts_relaxed": {"by the learned potential": 16, "by DFT, until clearly higher": 3}, "in_PBE0-D3(BJ)": {"bonds_to_the_centre": [{"ligand": "F", "count": 2, "distances_Å": {"Ta–F": 1.873}, "bond_order": 0.8, "relaxed_force_constant_N_per_m": 454, "ligand's_intrinsic_charge_e": -0.48}, {"ligand": "F", "count": 3, "distances_Å": {"Ta–F": 1.839}, "bond_order": 0.87, "relaxed_force_constant_N_per_m": 495, "ligand's_intrinsic_charge_e": -0.44}], "angles_degrees": {"F–Ta–F": [90, 120, 180]}, "centre's_charge_e": {"intrinsic": 2.27, "Bader": 3.25}, "dipole_moment_D": 0.01, "highest_filled_level_eV": -12.26, "orbital_gap_eV": 9.85, "zero_point_energy_kJ_per_mol": 29.5, "entropy_at_298_K_J_per_mol_K": 350, "strongest_harmonic_infrared_bands_[cm⁻¹,km/mol]": [[105, 9], [208, 47], [241, 27], [664, 292], [715, 344]], "atoms_Å": "Ta 0.000 0.000 0.000; F 1.099 0.159 1.508; F -1.099 -0.156 -1.509; F -0.525 1.751 0.200; F -0.945 -1.343 0.828; F 1.469 -0.407 -1.029"}}, {"species": "NMe3", "name": "trimethylamine", "formula": "C3H9N", "smiles": "CN(C)C", "spin": "singlet"}], "run_times": ["search over shapes, conformers and spins, with the learned potential OrbMol-v2, 3 runs (6 to 19 atoms): 14 to 139 s each on 4 vCPUs (AMD EPYC).", "PBE0-D3(BJ) relaxations and vibrations, in the DFT code (19 atoms): 339 s on 8 vCPUs (AMD EPYC).", "single points in four functionals, with PBE0's charges and bond orders, in the DFT code (19 atoms): 193 s on 8 vCPUs (AMD EPYC).", "PBE0-D3(BJ) relaxations and vibrations, in the DFT code, 2 runs (6 to 13 atoms): 19 to 264 s each on 4 vCPUs (AMD EPYC).", "single points in four functionals, with PBE0's charges and bond orders, in the DFT code, 2 runs (6 to 13 atoms): 40 to 43 s each on 4 vCPUs (AMD EPYC).", "PBE0 single points without and with spin–orbit coupling, in the DFT code (19 atoms): 19 s on 8 vCPUs (AMD EPYC).", "CCSD(T) in a triple-zeta basis, and MP2 in a quadruple-zeta one, in the DFT code (19 atoms): 29 s on one H200.", "PBE0 single points without and with spin–orbit coupling, in the DFT code, 2 runs (6 to 13 atoms): 4 to 5 s each on 4 vCPUs (AMD EPYC).", "CCSD(T) in a triple-zeta basis, and MP2 in a quadruple-zeta one, in the DFT code (6 atoms): 29 s on 16 vCPUs (AMD EPYC).", "CCSD(T) in a triple-zeta basis, and MP2 in a quadruple-zeta one, in the DFT code (13 atoms): 22 s on 8 vCPUs (AMD EPYC).", "PBE0-D3(BJ) single points of the two unrelaxed fragments, in the DFT code (6 atoms): 12 s on 8 vCPUs (AMD EPYC)."]}